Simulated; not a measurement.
{"formula": "HfTiFe4", "space_group": "P-3m1", "property": "band gap", "method": {"name": "HSE06, without phonons or spin–orbit coupling", "program": "dft", "known_error": "In our tests HSE06 closed several narrow gaps, of up to 0.3 eV, and an optical one of 0.75 eV. A zero can also be false where the real crystal has a lower symmetry."}, "notes": ["The remaining notes are on the crystal's structure and ground state.", "r²SCAN puts the magnetic metals Cr, Fe and Co too low in energy beside many of their compounds, so one that has been made can seem unstable, most of all where that element is among its competing phases.", "r²SCAN can give a metal moments that are too large, or that the real one lacks, and can choose the wrong order."], "values": {"band_gap_eV": 0.0}, "structure": {"cell": {"a": 4.92, "c": 7.974}, "sites": [["Hf", "2d", "1/3", "2/3", 0.0668], ["Ti", "2d", "1/3", "2/3", 0.445], ["Fe", "1a", 0, 0, 0], ["Fe", "1b", 0, 0, 0.5], ["Fe", "6i", 0.1683, 0.8317, 0.746]], "relaxed_in": "r²SCAN", "starting_structure": "a calculated one from the Materials Project"}, "ground_state": {"method": "r²SCAN", "program": "dft", "energy_above_hull_meV_per_atom": 15, "band_gap_eV": 0.0, "band_gap_with_spin_orbit_eV": 0.0, "magnetic_order": "ferrimagnetic"}, "notes_on_the_results": {"notes": ["Neither spin has a gap at the Fermi level in HSE06.", "The remaining notes are on the crystal's structure and ground state.", "The crystal lies 15 meV per atom above another structure of this formula, one built by analogy with a form of HfZrFe₄, in space group F-43m."]}, "run_times": {"this_property": ["HSE06 single point with band energies (12 atoms, 144 k-points, bands at 7 k-points, spin-polarised): 3.6 min on 16 vCPUs (Intel Xeon).", "HSE06 single point (12 atoms, 144 k-points, spin-polarised): 92 s on 16 vCPUs (AMD EPYC).", "Together these used 83 vCPU-minutes."]}}